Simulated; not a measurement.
{"formula": "FePd4Cu5", "space_group": "P4/mmm", "property": "orbital make-up of the electronic states", "method": {"name": "r²SCAN, with Löwdin's projections of the states", "program": "our DFT code", "known_error": "In our tests on 61 crystals, our DFT code and VASP agreed within 0.05 eV on a centre and 1 point on a share nine times in ten, but another choice of orbitals often changes a share by 10 to 60% of itself, and typically moves a centre by 0.1 eV, or by 0.3 for an early metal's d and 0.7 for a metal's p."}, "notes": ["Our DFT code projects the states on free atoms' orbitals, made orthogonal by Löwdin's method, and our own script averages over energy, so counts and shares are approximate.", "A shell's centre is the mean energy of the middle 80% of its filled states, over all its element's atoms, and its marks are the means around their 10% and 90% points. Its count includes its share of the bonds, so a formally empty shell has one too.", "Energies are from the Fermi level, and states are counted down to −12 eV. A shell may have gaps between its marks, so its centre is a mean and needn't be a level. Weight in a distant band can pull a mark far out, and the centre too.", "Densities of states are of both spins, and are converged to about 5%, except beside narrow peaks and in dips. Those at the Fermi level are averaged over about 0.1 eV, so beside a steep edge they take in its tail.", "The rest of the states lies in shells that aren't named, such as most elements' outer s, or in no orbital, as between the atoms. Most metals' empty p shells aren't projected on, so their neighbours' counts and shares take in part of that weight.", "The remaining notes are on the crystal's structure and ground state.", "r²SCAN puts the magnetic metals Cr, Fe and Co too low in energy beside many of their compounds, so one that has been made can seem unstable, most of all where that element is among its competing phases.", "r²SCAN can give a metal moments that are too large, or that the real one lacks, and can choose the wrong order."], "caution": "The crystal's structure or ground state is in some doubt; see the notes after the results.", "values": {"filled_shells": {"Fe 3d": {"electrons_per_atom": 6.6, "centre_eV": -3.47, "lower_mark_eV": -5.3, "upper_mark_eV": -0.8}, "Pd 4d": {"electrons_per_atom": 9.5, "centre_eV": -2.72, "lower_mark_eV": -4.7, "upper_mark_eV": -0.8}, "Cu 3d": {"electrons_per_atom": 9.7, "centre_eV": -2.43, "lower_mark_eV": -4.2, "upper_mark_eV": -1.0}}, "states_at_the_fermi_level_per_eV_per_atom": 0.37, "mean_states_per_eV_per_atom_in_ranges_from_the_fermi_level": {"−1.5 to 0 eV": 1.67, "−0.3 to 0 eV": 0.49, "0 to 0.3 eV": 0.4, "0 to 1.5 eV": 0.42}, "shares_at_the_fermi_level_percent": {"Fe 3d": 26, "Pd 4d": 23, "Cu 3d": 21, "the rest": 30}, "states_at_the_fermi_level_per_eV_per_atom_of_its_element": {"Fe 3d": 0.97, "Pd 4d": 0.21, "Cu 3d": 0.16}}, "structure": {"cell": {"a": 3.006, "c": 14.351}, "sites": [["Fe", "1a", 0, 0, 0], ["Pd", "2g", 0, 0, 0.1914], ["Pd", "2g", 0, 0, 0.3972], ["Cu", "1d", 0.5, 0.5, 0.5], ["Cu", "2h", 0.5, 0.5, 0.0914], ["Cu", "2h", 0.5, 0.5, 0.2956]], "relaxed_in": "r²SCAN", "starting_structure": "a calculated one from the Alexandria database"}, "ground_state": {"method": "r²SCAN", "program": "our DFT code", "energy_above_hull_meV_per_atom": 71, "magnetic_order": "ferromagnetic", "kind_of_order_is_decided_in_this_method": false}, "notes_on_the_results": {"notes": ["Within 1.5 eV of the Fermi level the density of states, per eV and atom and averaged over about 0.1 eV, is highest (3.33) at −1.40 eV. It stays above half of that from −1.88 to −1.07 eV, which reaches beyond those 1.5 eV. Within 1.5 eV of the Fermi level it is lowest (0.31) at the upper end of that range.", "The remaining notes are on the crystal's structure and ground state.", "The magnetic order is undecided, since the lowest states are too close to rank with confidence."]}, "run_times": {"this_property": ["Our DFT code, r²SCAN single point with density of states (10 atoms, 432 k-points, 2,420-point k-mesh for the density of states, spin-polarised): 98 s on 16 vCPUs (Intel Xeon)."]}}